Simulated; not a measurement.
{"material": "NbPtSi on AlP(001)", "family": "metallic compounds on III–V and II–VI semiconductors", "design": {"semiconductor": "AlP", "face": "(001)", "contact": "NbPtSi"}, "name": "NbPtSi on AlP(001)", "semiconductor": "AlP", "semiconductor_face": "(001)", "contact": "NbPtSi", "contact_structure": "relaxed from COD 1522281", "contact_space_group": "Pnma", "spin": "none, so any magnetic order is left out", "terminating_element": null, "segregated_element": null, "method": "Periodic cells of alternating semiconductor and contact, each with two interfaces and its own orientation of the contact, which takes the strain. The learned potential PET-MAD chose each cell's endings and arrangement. Our DFT code then relaxed all but the semiconductor's middle in r²SCAN (PAW, 480 eV). A barrier joins r²SCAN's Fermi level to the bulk's HSE06 band edges through the electrostatic potential in that middle, with spin–orbit coupling in the valence edge. It and the interface energy are means of the cell's two interfaces. The interface energy is against the bulk semiconductor and the strained contact, whose strain energy is the learned potential's, at the chemical potentials given, which are in the middle of any range that is left free, and against the pure element for any added atoms. That with no reservoir has each cell at the potentials that favour it least, of those that the two crystals allow. A relaxation has settled once its forces are under 0.12 eV/Å and the next step promises under 0.03 eV, or once they are under 0.35 eV/Å and two steps have gained under 0.03 eV.", "check_against_measurements": {"summary": "This method failed its comparison with measurements on such contacts. Against 47 published barriers of cleanly laid contacts on III–V crystals, nearly all pure metals and two on an antimony-covered face, it was 0.30 eV off (root mean square), and 0.19 eV too low on average. The difference between two contacts on one crystal was 0.22 eV off, which is worse than the 0.17 eV of predicting none, though the difference between two semiconductors under one metal did beat that. These compounds, the ordered alloys and interface energies are unchecked. So these values are this method's, and aren't known to be a real contact's.", "properties": {}}, "notes": ["with one cell, the barrier is that of the arrangement found, and another search could give a different one", "every interface is clean and at 0 K; the search lets the outer 3 to 4 Å of each crystal mix, which for a reactive metal can take up most or all of the contact, as that may be only 11 Å thick", "the search is short and can miss the lowest arrangement, and the barriers have no image lowering or band bending", "the k-mesh is shifted to leave out the zone's centre, so states at a band's very edge aren't sampled; a negative barrier means that the Fermi level lies in the band, and its size is rough", "VASP supplied the band edges' small steps from the k-mesh to the true extrema, and the spin–orbit shift"], "electron_barrier_eV": 0.9, "hole_barrier_eV": 1.36, "hse06_band_gap_eV": 2.26, "interface_energy_J_per_m2": 1.1, "interface_energy_with_no_reservoir_J_per_m2": 1.8, "values_are": "means over the cells", "cells_without_a_result": 0, "barrier_standard_error_eV": 0.2, "barrier_standard_error_is": "from the difference between a cell's two interfaces", "chemical_potentials_against_the_elements_eV": {"Al": -0.75, "P": -0.75, "Nb": -0.86, "Pt": -0.86, "Si": -0.86}, "cells": [{"contact_face": "(100)", "contact_strains_percent": [4.8, 1.3], "area_angstrom2": 59.9, "formula": "Al36Nb20P36Pt23Si20", "electron_barrier_eV": 0.9, "hole_barrier_eV": 1.36, "interface_energy_J_per_m2": 1.1, "rough_electron_barriers_at_the_semiconductors_upper_and_lower_faces_from_the_field_in_its_middle_eV": [1.1, 0.7], "k_mesh": [4, 4, 1], "largest_force_eV_per_angstrom": 0.107, "relaxation_settled": true, "thickest_mixed_layer_angstrom": 0.0, "contact_atoms": 63, "contact_atoms_over_3.6_angstrom_from_the_semiconductors": 44, "structure_from_the_learned_potential": {"lattice_angstrom": [[7.738, 0.0, 0.0], [0.0, 7.738, 0.0], [3.363, -0.0, 41.48]], "species": ["Pt", "Pt", "Si", "Si", "Si", "Si", "Pt", "Pt", "Nb", "Nb", "Nb", "Nb", "Pt", "Pt", "P", "P", "P", "P", "Al", "Al", "Al", "Al", "P", "P", "P", "P", "Al", "Al", "Al", "Al", "P", "P", "P", "P", "Al", "Al", "Al", "Al", "P", "P", "P", "P", "Al", "Al", "Al", "Al", "P", "P", "P", "P", "Al", "Al", "Al", "Al", "P", "P", "P", "P", "Al", "Al", "Al", "Al", "P", "P", "P", "P", "Al", "Al", "Al", "Al", "P", "P", "P", "P", "Al", "Al", "Al", "Al", "P", "P", "P", "P", "Al", "Al", "Al", "Al", "Pt", "Pt", "Pt", "Si", "Si", "Si", "Si", "Pt", "Pt", "Nb", "Nb", "Nb", "Nb", "Pt", "Pt", "Si", "Si", "Si", "Si", "Pt", "Pt", "Nb", "Nb", "Nb", "Nb", "Pt", "Pt", "Si", "Si", "Si", "Si", "Pt", "Pt", "Nb", "Nb", "Nb", "Nb", "Pt", "Pt", "Si", "Si", "Si", "Si", "Pt", "Pt", "Nb", "Nb", "Nb", "Nb"], "cartesian_positions_angstrom": [[6.488, 3.87, -14.206], [6.484, 7.738, -14.204], [0.28, 5.803, -13.783], [0.279, 1.933, -13.783], [4.121, 7.737, -13.595], [4.124, 3.867, -13.592], [2.623, 5.8, -13.095], [2.621, 1.931, -13.094], [5.77, 5.803, -12.208], [5.769, 1.938, -12.208], [0.576, 7.739, -11.975], [0.574, 3.871, -11.974], [3.478, 7.734, -11.316], [3.474, 3.864, -11.315], [7.703, 1.935, -10.374], [7.703, 5.806, -10.373], [3.954, 1.931, -10.168], [3.954, 5.8, -10.168], [1.903, 1.943, -8.951], [1.903, 5.812, -8.95], [5.907, 1.929, -8.841], [5.907, 5.798, -8.84], [1.913, 0.007, -7.557], [1.913, 3.876, -7.556], [5.82, 3.865, -7.503], [5.82, 7.734, -7.503], [3.849, 3.87, -6.163], [3.849, 0.0, -6.163], [0.017, 3.87, -6.14], [0.017, 0.0, -6.14], [3.869, 5.804, -4.788], [3.869, 1.935, -4.788], [0.0, 5.804, -4.788], [0.0, 1.935, -4.788], [5.804, 1.935, -3.42], [5.804, 5.804, -3.42], [1.935, 1.935, -3.42], [1.935, 5.804, -3.42], [5.804, 3.869, -2.052], [5.804, 0.0, -2.052], [1.935, 3.869, -2.052], [1.935, 0.0, -2.052], [0.0, 0.0, -0.684], [0.0, 3.869, -0.684], [3.869, 0.0, -0.684], [3.869, 3.869, -0.684], [0.0, 1.935, 0.684], [0.0, 5.804, 0.684], [3.869, 1.935, 0.684], [3.869, 5.804, 0.684], [1.935, 5.804, 2.052], [1.935, 1.935, 2.052], [5.804, 5.804, 2.052], [5.804, 1.935, 2.052], [1.935, 0.0, 3.42], [1.935, 3.869, 3.42], [5.804, 0.0, 3.42], [5.804, 3.869, 3.42], [3.869, 3.869, 4.788], [3.869, 0.0, 4.788], [7.738, 3.869, 4.788], [7.738, 0.0, 4.788], [3.868, 5.803, 6.164], [3.868, 1.935, 6.164], [7.739, 5.8, 6.151], [7.739, 1.938, 6.152], [5.812, 5.795, 7.529], [5.812, 1.941, 7.529], [1.926, 5.8, 7.532], [1.926, 1.938, 7.532], [5.817, 7.737, 8.884], [1.894, 7.738, 8.896], [5.823, 3.868, 8.915], [1.94, 3.869, 8.914], [3.86, 7.737, 10.205], [3.88, 3.867, 10.285], [0.017, 3.868, 10.299], [7.714, -0.002, 10.304], [3.861, 5.854, 11.6], [3.861, 1.879, 11.6], [0.006, 5.808, 11.696], [0.007, 1.926, 11.695], [5.781, 2.17, 12.973], [5.781, 5.578, 12.978], [1.957, 5.804, 13.1], [1.957, 1.945, 13.101], [5.056, 3.871, 14.507], [2.297, 0.005, 14.752], [2.153, 3.874, 14.754], [7.726, 0.002, 15.214], [7.527, 3.871, 15.262], [3.649, 1.945, 15.279], [3.649, 5.802, 15.28], [6.243, 5.971, 15.726], [6.245, 1.774, 15.732], [1.396, 1.942, 16.787], [1.398, 5.813, 16.788], [4.058, 0.006, 17.092], [4.056, 3.877, 17.138], [7.106, 0.001, 17.735], [7.097, 3.872, 17.738], [5.666, 1.927, 18.268], [5.666, 5.817, 18.267], [1.747, 3.875, 18.538], [1.761, 0.006, 18.534], [3.286, 1.931, 19.072], [3.285, 5.814, 19.074], [0.152, 1.934, 19.781], [0.151, 5.813, 19.781], [5.289, 3.873, 20.11], [5.28, 0.004, 20.124], [2.159, 3.869, 20.96], [2.16, -0.0, 20.962], [3.68, 1.934, 21.469], [3.68, 5.801, 21.47], [7.534, 3.87, 21.626], [7.534, 0.001, 21.633], [6.051, 1.937, 22.151], [6.051, 5.803, 22.152], [1.412, 1.936, 22.971], [1.412, 5.806, 22.971], [4.026, 3.868, 23.29], [4.028, 0.0, 23.289], [7.132, 3.867, 24.052], [7.134, -0.002, 24.056], [5.639, 1.933, 24.578], [5.639, 5.802, 24.578], [1.765, 3.87, 24.795], [1.767, 0.001, 24.796], [3.26, 1.934, 25.299], [3.26, 5.803, 25.298], [0.178, 1.938, 26.062], [0.178, 5.803, 26.062], [5.262, 3.869, 26.392], [5.261, -0.001, 26.392]]}, "structure_relaxed_in_r2scan": {"lattice_angstrom": [[7.738, 0.0, 0.0], [0.0, 7.738, 0.0], [3.371, 0.005, 41.587]], "species": ["Pt", "Pt", "Si", "Si", "Si", "Si", "Pt", "Pt", "Nb", "Nb", "Nb", "Nb", "Pt", "Pt", "P", "P", "P", "P", "Al", "Al", "Al", "Al", "P", "P", "P", "P", "Al", "Al", "Al", "Al", "P", "P", "P", "P", "Al", "Al", "Al", "Al", "P", "P", "P", "P", "Al", "Al", "Al", "Al", "P", "P", "P", "P", "Al", "Al", "Al", "Al", "P", "P", "P", "P", "Al", "Al", "Al", "Al", "P", "P", "P", "P", "Al", "Al", "Al", "Al", "P", "P", "P", "P", "Al", "Al", "Al", "Al", "P", "P", "P", "P", "Al", "Al", "Al", "Al", "Pt", "Pt", "Pt", "Si", "Si", "Si", "Si", "Pt", "Pt", "Nb", "Nb", "Nb", "Nb", "Pt", "Pt", "Si", "Si", "Si", "Si", "Pt", "Pt", "Nb", "Nb", "Nb", "Nb", "Pt", "Pt", "Si", "Si", "Si", "Si", "Pt", "Pt", "Nb", "Nb", "Nb", "Nb", "Pt", "Pt", "Si", "Si", "Si", "Si", "Pt", "Pt", "Nb", "Nb", "Nb", "Nb"], "cartesian_positions_angstrom": [[6.525, 3.863, -14.315], [6.532, 7.732, -14.335], [0.279, 5.797, -13.824], [0.28, 1.929, -13.824], [4.192, 7.733, -13.587], [4.19, 3.864, -13.587], [2.602, 5.798, -13.146], [2.603, 1.931, -13.146], [5.772, 5.816, -12.236], [5.773, 1.911, -12.236], [0.608, 7.733, -11.97], [0.619, 3.863, -11.97], [3.429, 7.734, -11.35], [3.447, 3.864, -11.352], [7.678, 1.932, -10.401], [7.678, 5.795, -10.401], [3.965, 1.928, -10.186], [3.965, 5.8, -10.186], [1.897, 1.931, -8.983], [1.897, 5.804, -8.983], [5.889, 1.931, -8.833], [5.889, 5.801, -8.833], [1.911, -0.002, -7.573], [1.91, 3.867, -7.575], [5.828, 3.866, -7.498], [5.83, 7.735, -7.497], [3.844, 3.869, -6.173], [3.845, -0.0, -6.172], [0.029, 3.869, -6.144], [0.029, -0.0, -6.142], [3.869, 5.804, -4.788], [3.869, 1.935, -4.788], [0.0, 5.804, -4.788], [0.0, 1.935, -4.788], [5.804, 1.935, -3.42], [5.804, 5.804, -3.42], [1.935, 1.935, -3.42], [1.935, 5.804, -3.42], [5.804, 3.869, -2.052], [5.804, 0.0, -2.052], [1.935, 3.869, -2.052], [1.935, 0.0, -2.052], [0.0, 0.0, -0.684], [0.0, 3.869, -0.684], [3.869, 0.0, -0.684], [3.869, 3.869, -0.684], [0.0, 1.935, 0.684], [0.0, 5.804, 0.684], [3.869, 1.935, 0.684], [3.869, 5.804, 0.684], [1.935, 5.804, 2.052], [1.935, 1.935, 2.052], [5.804, 5.804, 2.052], [5.804, 1.935, 2.052], [1.935, 0.0, 3.42], [1.935, 3.869, 3.42], [5.804, 0.0, 3.42], [5.804, 3.869, 3.42], [3.869, 3.869, 4.788], [3.869, 0.0, 4.788], [7.738, 3.869, 4.788], [7.738, 0.0, 4.788], [3.873, 5.802, 6.16], [3.873, 1.936, 6.16], [7.741, 5.8, 6.145], [7.741, 1.939, 6.145], [5.818, 5.794, 7.525], [5.818, 1.945, 7.525], [1.928, 5.8, 7.522], [1.929, 1.939, 7.523], [5.825, 7.738, 8.869], [1.899, 7.738, 8.874], [5.834, 3.869, 8.91], [1.939, 3.87, 8.899], [3.865, 7.738, 10.181], [3.88, 3.87, 10.264], [0.028, 3.87, 10.303], [7.724, -0.0, 10.285], [3.837, 5.854, 11.574], [3.834, 1.884, 11.571], [0.033, 5.822, 11.687], [0.033, 1.917, 11.686], [5.771, 2.244, 12.856], [5.774, 5.501, 12.866], [1.966, 5.829, 13.105], [1.965, 1.909, 13.105], [5.126, 3.868, 14.482], [2.256, 0.0, 14.77], [2.114, 3.869, 14.768], [7.67, 0.001, 15.304], [7.511, 3.869, 15.306], [3.693, 1.942, 15.256], [3.692, 5.796, 15.256], [6.226, 5.924, 15.9], [6.225, 1.815, 15.905], [1.408, 1.935, 16.766], [1.408, 5.804, 16.766], [3.998, 0.0, 17.07], [3.994, 3.869, 17.129], [7.11, -0.0, 17.839], [7.092, 3.87, 17.809], [5.622, 1.928, 18.31], [5.622, 5.811, 18.308], [1.716, 3.869, 18.572], [1.719, 0.0, 18.576], [3.267, 1.921, 19.103], [3.267, 5.818, 19.103], [0.108, 1.939, 19.856], [0.108, 5.799, 19.856], [5.319, 3.87, 20.195], [5.316, -0.0, 20.196], [2.157, 3.869, 20.966], [2.147, 0.0, 20.975], [3.682, 1.932, 21.481], [3.682, 5.806, 21.481], [7.544, 3.87, 21.72], [7.55, 0.0, 21.72], [6.028, 1.933, 22.219], [6.028, 5.806, 22.22], [1.448, 1.941, 22.992], [1.447, 5.798, 22.992], [3.97, 3.869, 23.33], [3.973, 0.0, 23.329], [7.141, 3.87, 24.121], [7.148, 0.0, 24.123], [5.614, 1.934, 24.616], [5.614, 5.805, 24.616], [1.739, 3.87, 24.864], [1.743, 0.0, 24.852], [3.259, 1.935, 25.364], [3.259, 5.803, 25.364], [0.115, 1.936, 26.154], [0.115, 5.803, 26.155], [5.313, 3.869, 26.458], [5.311, 0.0, 26.461]]}}], "notes_on_the_results": {"notes": ["the search could add or remove atoms at the chemical potentials given, as if from a reservoir, and the interface energy includes what that gained; had the two crystals been their only source, with pure elements left over, the same cells would give 1.80 J/m², or less if those elements reacted in turn"]}, "run_times": ["structure search with the learned potential PET-MAD, 2 runs (118 to 135 atoms): 359 to 437 s each on 16 vCPUs (Intel Xeon).", "r²SCAN relaxation in our DFT code (135 atoms): 182 s on 16 vCPUs (Intel Xeon).", "r²SCAN single point in our DFT code (135 atoms): 867 s on 16 vCPUs (Intel Xeon)."]}